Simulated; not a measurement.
{"formula": "ZnSe2O5", "space_group": "C2/c", "property": "large polarons", "method": {"name": "r²SCAN, by Fröhlich's model and Feynman's solution of it, from the band masses, the Born charges and the vibrations at Γ", "program": "dft", "known_error": "In our tests on six simple semiconductors and halides, the electrons' coupling lay within 20% of the value that follows from measurements in five (listed by Devreese, arXiv:cond-mat/0004497) and was half of it in CuCl (whose measured phonon we took from memory), and holes, edges of d or f bands and compounds of Pb, Bi or Po weren't tested."}, "notes": ["Spin–orbit coupling is left out. Where an edge is made of the levels of Se, other than s levels, it can change that carrier's mass severalfold, and the other values change with the mass.", "Masses are in electron masses, at the polar phonons' energy from each band edge, and α is the Fröhlich coupling. The model leaves out short-range forces, which can trap a carrier whatever its α.", "Here k is in the reciprocal vectors of the cell that is given.", "The remaining notes are on the crystal's structure and ground state.", "The gap in r²SCAN is typically 20 to 30% too narrow, by our tests."], "structure": {"cell": {"a": 7.96, "b": 10.628, "c": 5.749, "beta": 118.08}, "sites": [["Zn", "4e", 0, 0.0795, 0.25], ["Se", "8f", 0.1524, 0.3566, 0.1242], ["O", "4e", 0, 0.4227, 0.25], ["O", "8f", 0.1481, 0.0663, 0.6627], ["O", "8f", 0.1908, 0.2091, 0.2336]], "relaxed_in": "r²SCAN", "starting_structure": "a guess, made by putting other elements into another crystal's structure, and relaxing or resizing it with learned potentials"}, "values": {"electron_frohlich_coupling": 3.77, "electron_polaron_binding_meV": 188, "electron_polaron_mass_m_e": 3.9, "hole_frohlich_coupling": 4.25, "hole_polaron_binding_meV": 219, "hole_polaron_mass_m_e": 6.2, "mean_longitudinal_polar_phonon_meV": 49}, "ground_state": {"method": "r²SCAN", "program": "dft", "energy_above_hull_meV_per_atom": 7, "magnetic_order": "none"}, "notes_on_the_results": {"notes": ["ε∞ is 3.78 and ε₀ is 10.3, and 1/ε∞ − 1/ε₀, as a mean over directions, is 0.166. The longitudinal polar modes that screen most lie between 19 and 108 meV. One mean stands for them only roughly.", "Electrons, at Γ: the conductivity mass is 1.5, and α uses ⟨√m⟩² = 1.5. Summed over the polar modes, α is 3.77, and with a mean phonon of 47 meV the length √(ħ/2mω) is 7.3 Å. The polaron is bound by 188 meV, and its mass is 3.9. With the band's anisotropy, the coupling adds to the polaron's mass, to first order, as α = 4.32 would in a round band. By direction and band, the masses run from about 0.77 to 5.2 or more, so one mass stands for them only roughly. The band is no ellipsoid, and by a rough estimate its warping could change the polaron's mass by a tenth to a fifth.", "Holes, at a point near k = (0.43, 0, 0.21): the conductivity mass is 2.2, and α uses ⟨√m⟩² = 2.0. Summed over the polar modes, α is 4.25, and with a mean phonon of 48 meV the length √(ħ/2mω) is 6.2 Å. The polaron is bound by 219 meV, and its mass is 6.2. Another valley at a point near k = (0.87, 0, −0.31), 0.05 eV further from the gap, is left out.", "Each band within 0.12 eV of an edge is calculated out to 0.4 Å⁻¹ from it, and interpolated smoothly between the calculated directions. The conductivity mass is from the carriers' mean squared speed in those bands, by Boltzmann's weights. Their kT is set to two fifths of the phonons' energy, so that a parabolic band's current would be carried at that energy.", "For the coupling and the range of masses, a band is taken as a parabola in each direction, which understates α and the polaron's mass where it flattens further out. Where it doesn't reach the phonons' energy, the parabola is fitted where it comes nearest to that, and is rough. In the coupling, a split-off band counts by its Boltzmann factor at 300 K, or is left out if it's over 0.04 eV away and flat in some direction. A polaron's mass is the conductivity mass times the factor that Feynman's whole solution gives for the ellipsoid that best fits its band.", "The remaining notes are on the crystal's structure and ground state.", "The crystal lies 7 meV per atom above another structure of this formula, one from the Materials Project in space group Pbcn."]}, "run_times": {"this_property": ["r²SCAN DFPT Γ-point phonons, permittivity and Born charges with their ground state (16 atoms, 45 k-points, further k-points of its own for the field's response): 35 s on 16 vCPUs (Intel Xeon).", "r²SCAN single point with band energies, 2 runs (16 atoms, 45 k-points): 9 s (bands at 197 k-points) and 19 s (bands at 105 k-points) on 16 vCPUs.", "r²SCAN single point with band energies, 3 runs (16 atoms, 45 k-points): from 15 s to 27 s (both of those: bands at 10 k-points) on 4 vCPUs (Intel Xeon), summing to 63 s.", "Together these used 21 vCPU-minutes."]}}